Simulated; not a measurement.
{"formula": "La5Ir2Ge", "space_group": "I4/mcm", "property": "optical response and colour of a metal", "method": {"name": "r²SCAN", "program": "dft", "known_error": "In our tests on 21 metals, its reflectance near 633 nm missed the measured one by 4 percentage points in the median, but by 19 to 28 in copper, TiN and AuAl₂, and in an earlier test by 38 in VN."}, "notes": ["The spectrum is that of independent particles, without local fields or spin–orbit coupling. The free electrons' damping isn't calculated, but taken as 0.1 eV. The transitions between bands are smeared by 0.1 eV, and their lifetimes, which would smooth peaks and dips, are left out.", "A reflectance is a flat surface's at normal incidence, and the colour is that of its mirror reflection in daylight. They and ε are means over polarisations. The film is free-standing and has that mean ε, and the sunlight is AM1.5G. The sphere is far smaller than the wavelength, and a value for a range is a mean over photon energy.", "r²SCAN misplaces the f levels of La, so the transitions from or to them are unreliable.", "The lowest plasmon is taken as the first energy at which ε₁ rises through zero with an ε₂ under 2, or under 5 if that zero is sharp. The strongest peak of energy loss can lie far higher. Over 8 eV ε₁ often grazes zero, so the plasmon can be many eV wide, and another zero could have counted. Its energy hasn't been tested against measurement."], "values": {"unscreened_plasma_energy_of_free_electrons_eV": 2.44, "least_unscreened_plasma_energy_over_polarisations_eV": 1.89, "polarisation_of_plasmon_and_onset": "across c", "lowest_plasmon_eV": 11.43, "interband_onset_eV": null, "reflectance_percent": {"450 nm": 52, "550 nm": 53, "633 nm": 53, "650 nm": 53}, "permittivity_at_633_nm": {"ε1": 0.78, "ε2": 20}, "interband_ε2": {"0.5 eV": 87, "0.75 eV": 57, "1 eV": 37, "1.25 eV": 26, "1.5 eV": 22, "2 eV": 19, "3 eV": 14, "5 eV": 8.3}, "colour_CIELAB": {"L*": 78, "a*": -1, "b*": 1, "C*": 1}, "sunlight_absorbed_by_an_opaque_piece_percent": 42, "daylight_through_a_10_nm_film_percent": 23, "width_of_hyperbolic_range_eV": 0.0, "absorption_of_a_small_sphere_in_water_um2_per_um3": {"400 to 700 nm": 15, "700 to 1350 nm": 5.6}, "mean_interband_ε2_from_800_to_2500_nm": 42}, "structure": {"cell": {"a": 8.053, "c": 13.623}, "sites": [["La", "4c", 0, 0, 0], ["La", "16l", 0.1634, 0.6634, 0.1382], ["Ir", "8h", 0.3624, 0.8624, 0], ["Ge", "4a", 0, 0, 0.25]], "relaxed_in": "r²SCAN", "starting_structure": "a calculated one from the Alexandria database"}, "ground_state": {"method": "r²SCAN", "program": "dft", "energy_above_hull_meV_per_atom": 27, "magnetic_order": "none"}, "notes_on_the_results": {"notes": ["The free electrons' plasma energy is 2.44 eV (2.7 across c and 1.9 along c). The plasmon is given for light polarised across c, where the crystal conducts best. That polarisation's ε₁ first rises through zero at 2.12 eV, but with an ε₂ of 17 that is too damped to count as a plasmon. The lowest zero that is sharp, or has little loss, is the plasmon at 11.43 eV.", "For light polarised across c, the ε₂ of the transitions between bands is already over 1 at 0.3 eV, the lowest energy that is looked at, so no onset is given. A clear window, in which it stays under 1 just above the plasmon, is looked for only where the plasmon lies under 5 eV.", "At 633 nm, by axis, ε is −0.89 + 19i across c and 4.1 + 22i along c.", "The absorption of a small sphere of it in water has no strong, clear peak between 0.5 and 5 eV, but rises to 64 μm² per μm³ by 5 eV. The sphere's plasmon needs ε₁ near −3.5 and a small ε₂.", "From 1.17 eV to 2.11 eV, ε₁ is negative for one polarisation and positive for another, and that is the widest of several such stretches. But to count as hyperbolic it has to be larger in size than ε₂ in both, and no such range is 0.05 eV wide. Within that stretch it comes nearest at 1.46 eV, where ε is −6.0 + 23i across c and 5.8 + 22i along c."]}, "run_times": {"this_property": ["r²SCAN single point with independent-particle optics (16 atoms, 128 k-points, 365 bands, k·p interpolation between the k-points): 4.6 min on 4 vCPUs (AMD EPYC)."]}}